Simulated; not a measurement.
{"step": "Co(CH3N(CH3)CH2CHN(CH3)CH3)Cl2* → CoCl2* + CH3N(CH3)CH2CHN(CH3)CH3*", "face": "CoSi₂(110)", "about": "Part of a network of reactions for the thermal atomic layer deposition of CoSi2 on itself. The slab was cut from the crystal at rev-vdW-DF2's lattice (a = 5.349 Å), and is 7.6 Å thick, with its lowest 60% of atoms held and Co and Si outermost. In rev-vdW-DF2 its surface energy is 16% above that of the lowest face that was tried, (111), at chemical potentials midway between those of the film's equilibria with its two neighbouring solids. In rev-vdW-DF2's tests of this slab with Cl, CO and an adatom, a finer k-mesh than the energies' moved an energy of adsorption by up to 0.03 eV (1.8%), a wider cell (where the site was the same) by 0.02 eV (1.3%), and more held layers by 0.03 eV (1.8%), where the percentages are of those energies' mean size.", "method": "Plane-wave PAW DFT in our DFT code. rev-vdW-DF2 made the structures and vibrations, from starts that learned potentials proposed, and r²SCAN+rVV10, optB88-vdW and RPBE are single points on those structures. optB88-vdW is close kin to rev-vdW-DF2, so their agreement shows little, and RPBE has no dispersion, so it binds large fragments too weakly. A star marks what is adsorbed. Each fragment is alone in its cell on a clean face, where a film that grows is crowded and rough. Energies are electronic, with no zero-point energy unless they say so. The slab is Co40Si80, with its lowest 72 atoms held, in a cell of 1.62 nm² by 27.5 Å, with a dipole correction. Its k-mesh is 2×2 shifted for structures and 2×2 shifted for energies, which are extrapolated from a Gaussian smearing of 0.2 eV. Each energy had a search for lower electronic states. rev-vdW-DF2's also tested for a magnet, and the other methods have spin only where it found one. Wavenumbers are with the slab held still, so by the reduced mass the stretch of a bond to one of its atoms is too low, by up to about half where that atom is much the lighter. Reactants and products are each at their lowest found, and apart, from runs that aren't among those timed here. For a metal complex that any cycle doses, a whole silane, H2, O2, O3 and N2O, that is only among the forms in which it lands from the gas. Atoms count as bonded within 1.22 times the sum of their covalent radii plus 0.1 Å, and hollows of different stacking aren't told apart.", "search": "The learned potential PET-MAD began 32 scans, and refined the lowest, which it also tried at 24 other places. Another learned potential climbed from 32 copies of the lowest tops. A second search began from a low pose of Co(CH3N(CH3)CH2CHN(CH3)CH3)Cl2* that DFT had relaxed. DFT tried 5 of the lowest paths, and a lower one may exist. Moves between sites and conformers are taken to be faster than the step. One calculator jumped between all these structures, which is the likely cause of any warning on its trajectory's energy.", "known_errors": ["Against 15 barriers of small molecules on Ru, Rh, Ir and NiAl, derived from measurements (three are those of functionals that match molecular beams, one of them RPBE), the mean absolute error was 0.41 eV (46% of the mean size) in rev-vdW-DF2, 0.50 (55%) in r²SCAN+rVV10, 0.35 (39%) in optB88-vdW and 0.16 (18%) in RPBE. On average rev-vdW-DF2 put the 7 from the gas 0.56 eV (77%) too low, the 5 splittings on the surface 0.29 eV (31%) too low and the 3 recombinations 0.28 eV (22%) too high. In rev-vdW-DF2, 29 differences between them of over 0.2 eV (0.87 on average) were 58% off, and 86% had the right sign. So rev-vdW-DF2 missed our pass mark (0.2 eV and 25%, with differences under 50% off and 85% right in sign). RPBE met it. Trends between faces are barely tested. No measured case had a halogen, a precursor or a large ligand, or was on Mo or a silicide.", "In all 26 whole reactions that were checked against tabulated enthalpies (of metal halides, carbonyls and RuO₄), all four methods put the way from the gaseous precursor to the film too far uphill, by a mean 1.6 to 1.9 eV a molecule (47% to 57% of the mean size). Their spread doesn't show this error, and how it's shared among the steps is unknown.", "A random 162 steps were searched again on PET-MAD alone, about three times as hard and from another seed. In rev-vdW-DF2 its top was over 0.1 eV lower (about 14% of a typical barrier) in 24, and that much higher in 11. Only 10 of the lower ones were converged saddles that lead to the products, and those were at most 0.5 eV lower.", "As a test of the program alone, VASP made r²SCAN+rVV10 single points on the same structures for 1099 steps of smaller fragments without spin. Its barriers differed from our DFT code's by a mean 0.004 eV (0.6% of their mean size), and by at most 0.03."], "outcome": "The top is a saddle that was converged on DFT's forces, with a negative curvature along its mode. DFT relaxations from its two sides gave the structures before and after it. Those could stop at 0.05 eV/Å, so either may be a shelf and no true minimum.", "top_above_the_reactants_eV": {"rev-vdW-DF2": 0.44, "r²SCAN+rVV10": 0.45, "optB88-vdW": 0.44, "RPBE": 0.25, "range": "0.20 eV, 51% of their mean size (0.01 eV without RPBE)"}, "reaction_energy_eV": {"rev-vdW-DF2": -0.81, "r²SCAN+rVV10": -0.76, "optB88-vdW": -0.79, "RPBE": -0.96, "range": "0.20 eV, 24% of their mean size (0.05 eV without RPBE)", "signs": "agree"}, "rates": {"about": "By transition-state theory, at kT/h over the highest in free energy of the top and the two sides, with no tunnelling, diffusion or count of equivalent paths. Where two fragments meet, a constant is per site, and is to be multiplied by both coverages. The adsorbate's atoms vibrate harmonically on a rigid slab, with imaginary modes and those under 50 cm⁻¹ raised to that, which understates the entropy of what is loosely bound.", "°C": [200, 300, 400], "forward": {"rev-vdW-DF2_zero_point_change_to_the_top_eV": -0.05, "rev-vdW-DF2_prefactor_over_the_top_at_300_°C_per_s": "1.5e+13", "log10_rate_constant_per_s": {"rev-vdW-DF2": [8.9, 9.7, 10.3], "r²SCAN+rVV10": [8.9, 9.7, 10.2], "optB88-vdW": [8.9, 9.7, 10.3], "RPBE": [11.0, 11.4, 11.7], "range": [2.1, 1.7, 1.5], "range_without_RPBE": [0.0, 0.0, 0.1]}}, "backward": {"rev-vdW-DF2_zero_point_change_to_the_top_eV": -0.04, "rev-vdW-DF2_prefactor_over_the_top_at_300_°C_per_s": "1.5e+13", "log10_rate_constant_per_s": {"rev-vdW-DF2": [0.2, 2.5, 4.1], "r²SCAN+rVV10": [0.6, 2.8, 4.4], "optB88-vdW": [0.4, 2.7, 4.3], "RPBE": [0.6, 2.9, 4.4], "range": [0.4, 0.4, 0.3], "range_without_RPBE": [0.4, 0.3, 0.3]}}}, "in_rev-vdW-DF2": {"apart": {"Co(CH3N(CH3)CH2CHN(CH3)CH3)Cl2*": "Co to 2 Si; N to 1 Co; C to 1 Co; Cl to 1 Co and 1 Si; Cl to 1 Co", "CoCl2*": "Co to 2 Co and 2 Si; Cl to 1 Co (×2)", "CH3N(CH3)CH2CHN(CH3)CH3*": "N to 1 Si; C to 1 Si; N to 1 Co"}, "along_the_path": {"before": {"eV_against_the_top_on_the_structures_mesh": -0.41, "parting_Co1–N16_Å": 2.06, "bonded": "Co to 2 Si; N to 1 Co; C to 1 Co; Cl to 1 Co and 1 Si; Cl to 1 Co"}, "top": {"eV_against_the_top_on_the_structures_mesh": 0.0, "parting_Co1–N16_Å": 2.81, "bonded": "Co to 1 Co and 2 Si; N to 1 Co; C to 1 Co; Cl to 1 Co (×2)"}, "after": {"eV_against_the_top_on_the_structures_mesh": -0.05, "parting_Co1–N16_Å": 3.44, "bonded": "Co to 2 Co and 2 Si; N to 1 Co; C to 1 Co; Cl to 1 Co (×2)"}}, "at_the_top": {"bonds_to_the_slab_Å": {"Co1–Si(s)": [2.21, 2.24], "Co1–Co(s)": [2.77], "N6–Co(s)": [2.08], "C11–Co(s)": [2.03], "Cl25–Co(s)": [2.31], "Cl26–Co(s)": [2.31]}, "own_bonds_Å": {"C2–N6": 1.47, "N6–C7": 1.48, "N6–C11": 1.42, "C11–C13": 1.52, "C13–N16": 1.46, "N16–C17": 1.47, "N16–C21": 1.47, "Co1–Cl25": 2.36, "Co1–Cl26": 2.33}, "bader_charge_e": -0.74, "bader_charges_e": {"Co1": 0.18, "C2": 0.3, "N6": -1.0, "C7": 0.3, "C11": 0.18, "C13": 0.33, "N16": -0.93, "C17": 0.31, "C21": 0.32, "Cl25": -0.54, "Cl26": -0.53}, "work_function_eV": {"clean": 5.1, "with_it": 4.18}, "d_band_centre_of_the_bonded_atoms_when_clean_eV": -1.15, "moment_of_the_cell_μB": 0.73, "largest_move_of_a_slab_atom_Å": 0.43, "wavenumbers_cm-1": "77i 69 71 82 92 101 131 135 156 159 171 179 190 203 210 227 234 254 255 261 278 295 306 349 407 421 438 492 510 515 806 842 921 964 1001 1013 1020 1045 1075 1077 1096 1131 1139 1141 1183 1241 1266 1281 1316 1369 1384 1388 1405 1412 1417 1420 1425 1429 1434 1440 1443 1449 1450 2808 2856 2861 2917 2924 2935 2942 3000 3002 3004 3007 3028 3038 3039 3049", "structure_Å": "Co1 0.00 0.00 1.00; C2 -5.23 -2.12 3.01; H3 -5.06 -2.11 4.10; H4 -6.31 -2.10 2.81; H5 -4.81 -3.04 2.58; N6 -4.61 -0.93 2.41; C7 -5.24 0.29 2.95; H8 -4.72 1.18 2.58; H9 -5.18 0.26 4.06; H10 -6.29 0.33 2.63; C11 -3.19 -0.90 2.25; H12 -2.79 0.09 2.49; C13 -2.35 -2.02 2.85; H14 -2.31 -2.89 2.19; H15 -2.81 -2.36 3.81; N16 -0.98 -1.58 3.12; C17 -0.12 -2.75 3.32; H18 -0.13 -3.39 2.42; H19 -0.46 -3.35 4.19; H20 0.91 -2.42 3.50; C21 -0.91 -0.73 4.31; H22 0.11 -0.34 4.43; H23 -1.59 0.13 4.22; H24 -1.18 -1.31 5.22; Cl25 -0.90 1.79 2.25; Cl26 1.94 -0.23 2.27; Co(s) 2.51 -0.75 0.09; Si(s) -1.98 -0.17 -0.02; Si(s) 0.45 -1.89 -0.05; Co(s) -4.05 -0.94 0.41; Co(s) -1.61 2.13 0.08"}}, "notes": ["Whatever has over nine atoms other than H is in a wider cell than the rest. Each energy is taken against its own cell's clean slab."], "run_times": ["a search for a fragment's poses with the learned potential PET-MAD (146 atoms): 1,707 s on 16 vCPUs (AMD EPYC).", "a search for a step's saddles with the learned potential PET-MAD, 2 runs (146 atoms): 2,387 to 4,129 s each on 16 vCPUs (AMD EPYC, Intel Xeon).", "rev-vdW-DF2 search for a saddle and its ends in our DFT code, with the learned potential PET-MAD choosing the steps, 4 runs (146 atoms): 1,576 to 5,743 s each on 16 vCPUs (AMD EPYC, Intel Xeon).", "rev-vdW-DF2 relaxation of a slab in our DFT code (120 atoms): 55 s on 16 vCPUs (AMD EPYC).", "rev-vdW-DF2 single point on a slab in our DFT code, with a search for lower electronic states, 3 runs (120 to 146 atoms): 70 to 468 s each on 16 vCPUs (AMD EPYC, Intel Xeon).", "r²SCAN+rVV10 single point on a slab in our DFT code, with a search for lower electronic states, 2 runs (120 to 146 atoms): 239 to 689 s each on 16 vCPUs (AMD EPYC).", "optB88-vdW single point on a slab in our DFT code, with a search for lower electronic states, 2 runs (120 to 146 atoms): 33 to 1,695 s each on 16 vCPUs (AMD EPYC, Intel Xeon).", "RPBE single point on a slab in our DFT code, with a search for lower electronic states, 2 runs (120 to 146 atoms): 49 to 319 s each on 16 vCPUs (AMD EPYC).", "searches for saddles and their ends with a learned potential, and not DFT (146 atoms): 30 s on one shared H100.", "rev-vdW-DF2 relaxation of a held top in our DFT code, with the learned potential PET-MAD choosing the steps (146 atoms): 293 s on 16 vCPUs (AMD EPYC).", "rev-vdW-DF2 force constants of an adsorbate by finite differences in our DFT code, 5 runs (146 atoms): 802 to 1,200 s each on 16 vCPUs (AMD EPYC, Intel Xeon)."]}